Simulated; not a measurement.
{"formula": "HfVCAs", "space_group": "P-3m1", "property": "plasma frequency and Fermi velocity", "method": {"name": "r²SCAN", "program": "The DFT code and BoltzTraP2 26.3.1", "known_error": "In our tests on 28 metals, its plasma frequencies missed the measured ones by 13% in the median and were mostly too high, most of all in the magnets Fe and FeSn, at 1.7 and 2.6 times the measured."}, "notes": ["BoltzTraP2 interpolated the bands from 553 irreducible k-points. The sums over the Fermi surface are at 300 K, without spin–orbit coupling. The plasma frequency is Drude's, unscreened. All electrons are taken to have one mean free path λ, which isn't calculated. Correlations that make electrons heavier are left out."], "structure": {"cell": {"a": 3.267, "c": 11.855}, "sites": [["Hf", "2d", "1/3", "2/3", 0.1065], ["V", "2d", "1/3", "2/3", 0.4164], ["C", "1a", 0, 0, 0], ["C", "1b", 0, 0, 0.5], ["As", "2d", "1/3", "2/3", 0.726]], "relaxed_in": "r²SCAN", "starting_structure": "a calculated one from the Open Quantum Materials Database"}, "values": {"plasma_frequency_eV": 3.26, "rms_fermi_velocity_1e5_m_per_s": 4.87, "resistivity_times_mean_free_path_1e-16_ohm_m2": 23.5, "lowest_plasma_frequency_eV": 3.25, "highest_plasma_frequency_eV": 3.26, "resistivity_times_mean_free_path_along_best_axis_1e-16_ohm_m2": 23.2, "resistivity_times_mean_free_path_along_worst_axis_1e-16_ohm_m2": 23.7}, "ground_state": {"method": "r²SCAN", "program": "dft", "energy_above_hull_meV_per_atom": 53, "magnetic_order": "none"}, "notes_on_the_results": {"notes": ["The plasma frequency is 3.26 eV in the ab plane and 3.25 along c, with a root mean square of 3.26. On their own k-mesh, these sums have 0.23 states per eV and atom at the Fermi level.", "The resistivity times λ is 23.7 × 10⁻¹⁶ Ω m² in the ab plane and 23.2 along c, with a harmonic mean of 23.5."]}, "run_times": {"this_property": ["r²SCAN single point with band energies (8 atoms, 576 k-points, bands at 88 k-points): 14 s on 4 vCPUs (AMD EPYC).", "r²SCAN single point with band energies, 4 runs (8 atoms, 576 k-points): from 10 s (bands at 216 k-points) to 12 s (bands at 320 k-points) on 16 vCPUs (AMD EPYC), summing to 44 s.", "BoltzTraP2, band interpolation and Boltzmann transport, 3 runs (8 atoms, 4 bands): from 4 s (88 irreducible k-points) to 6 s (553 irreducible k-points) on 4 vCPUs (AMD EPYC), summing to 15 s.", "Together these used 14 vCPU-minutes."]}}